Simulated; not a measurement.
{"formula": "Ba2HfSe2S2", "space_group": "I4/mmm", "property": "point defect", "of": {"defect": "Hf on Ba's site"}, "method": {"name": "r²SCAN+rVV10 supercell at one k-point, searched from several starting structures in PBEsol, corrected for its size, and set against HSE06's band edges", "program": "VASP 6.6.1, with our DFT code for the band edges and the permittivity, and pydefect 0.10.1 for the correction"}, "notes": ["Charges from +3 to 0 were calculated, in a supercell of 56 atoms whose images lie 9.9 Å apart. There, at one mean-value k-point, away from Γ, VASP relaxed 15 defect structures with PBEsol, and then, with r²SCAN+rVV10, the best at each charge that the defect held. A relaxation stops, often at its first step in the second functional, once it is predicted to gain under 4 meV more in the first or 8 meV in the second, and that gain is counted. One that runs out of steps may have up to 50 meV left. The size correction (after Kumagai and Oba) uses a static permittivity of 17 to 30 by axis.", "The remaining notes are on the crystal's structure and ground state.", "With spin–orbit coupling a gap in r²SCAN+rVV10 is usually too narrow, so it needn't be nearer the real one than the gap without."], "caution": "Some of these results are doubtful; see the notes after them.", "structure": {"cell": {"a": 4.939, "c": 16.352}, "sites": [["Ba", "4e", 0, 0, 0.3611], ["Hf", "2a", 0, 0, 0], ["Se", "4e", 0, 0, 0.1644], ["S", "4c", 0, 0.5, 0]], "relaxed_in": "r²SCAN+rVV10", "starting_structure": "a calculated one from the Alexandria database"}, "values": {"host_band_gap_eV": 1.41, "stable_charges": [2, 1, 0], "further_charges_may_be_stable": true, "transition_levels": [{"charges": "+2/+1", "above_valence_band_eV": 1.38, "below_conduction_band_eV": 0.02, "kind": "shallow donor"}, {"charges": "+1/0", "above_valence_band_eV": 1.4, "below_conduction_band_eV": 0.01, "kind": "shallow donor"}], "formation_energy_with_fermi_level_at_valence_band_top_eV": {"+3": -1.71, "+2": -1.84, "+1": -0.46, "0": 0.94}, "formation_energy_with_fermi_level_in_mid_gap_eV": -0.44, "growth_for_these_energies": {"favours_the_defect": "most", "chemical_potentials_from_elements_at_0_K_eV": {"Hf": -1.5, "Ba": -3.44}, "in_equilibrium_with": ["solid Hf₅S₈ (structure by analogy)", "solid HfS from the Materials Project", "solid BaHfSe₃ from our own calculations"]}, "opposite_growth": {"chemical_potentials_from_elements_at_0_K_eV": {"Hf": -5.31, "Ba": -4.65}, "in_equilibrium_with": ["solid BaSe from the Materials Project", "solid BaSe₃ from the Materials Project", "solid Ba₄HfS₆ (structure by analogy)"], "adds_to_formation_energy_eV": 2.6}}, "ground_state": {"method": "r²SCAN+rVV10", "program": "our DFT code", "energy_above_hull_meV_per_atom": 0, "magnetic_order": "none"}, "notes_on_the_results": {"notes": ["Aligned by the mean electrostatic potential, HSE06's valence-band top lies 0.30 eV below r²SCAN+rVV10's, and its conduction-band bottom 0.11 eV above r²SCAN+rVV10's, whose gap is 0.99 eV with the supercell's settings. These values leave out spin–orbit coupling, which narrows the ground state's gap by 0.11 eV. Unless it is said below, a deep level stays put while those edges move, so its depth changes by that edge's shift.", "The level (+2/+1) is shallow: no deeper state of its electron was found by a search that began in PBEsol, and a hydrogen-like model with a calculated band mass of 0.28 free-electron masses binds it by roughly 0.025 eV. The level (+1/0) is shallow: no deeper state of its electron was found by a search that began in PBEsol, and a hydrogen-like model with a calculated band mass of 0.28 free-electron masses binds it by under 0.01 eV.", "At a charge of +2, it has 3 Se at 2.52 to 2.68 Å and 3 S at 2.70 to 2.80 Å, where Ba had 5 Se at 3.22 to 3.52 Å and 4 S at 3.36 Å (of which 2 Se are now 4.62 Å away and 1 S is now 4.39 Å away), and lies 1.0 Å off the site, and one Se atom has moved 1.0 Å towards the defect's site.", "Where Hf has a partly filled d or f shell, its levels are less sure, since r²SCAN misplaces such a shell. No run was made at a negative charge, since the search stops where PBEsol shows no level of the defect's own for more electrons, so such a state isn't ruled out.", "With the Fermi level less than 0.92 eV above the valence-band top its energy is below zero, so it would form until it had pushed the Fermi level back.", "At a charge of +3, where it isn't stable, the last carriers may be the band's own, which only so small a cell holds near the defect. Only the nearest neighbours are listed, so longer bonds may be left out.", "The remaining notes are on the crystal's structure and ground state.", "At its size, the gap in r²SCAN+rVV10 is typically 20 to 40% too narrow, by our tests, and can be under half the real one."], "on_the_method": {"known_error": "This sort of defect wasn't checked systematically, but donors' levels deeper than 0.1 eV were 0.4 eV from measured ones on average, and anion vacancies' 0.6 eV; formation energies were 0.5 eV off for Schottky and Frenkel pairs, nearly all in halides, and a like calculation of neutral oxygen vacancies was 0.8 eV off."}}, "run_times": {"this_property": ["Our DFT code, r²SCAN single point, 2 runs (7 atoms): 9 s (75 k-points) and 11 s (243 k-points) on 4 vCPUs (AMD EPYC).", "Our DFT code, r²SCAN single point with band energies, 2 runs (7 atoms, 147 k-points): 10 s (bands at 7 k-points) and 16 s (bands at 65 k-points) on 4 vCPUs (AMD EPYC).", "Our DFT code, HSE06 single point with band energies (7 atoms, 72 k-points, bands at 1 k-point): 33 s on 16 vCPUs (AMD EPYC).", "Our DFT code, r²SCAN single point with band energies (7 atoms, 147 k-points, bands at 4 k-points): 15 s on 4 vCPUs (Intel Xeon).", "Our DFT code, r²SCAN DFPT Γ-point phonons, permittivity and Born charges with their ground state (7 atoms, 147 k-points, further k-points of its own for the field's response): 24 s on 16 vCPUs (AMD EPYC).", "pydefect, finite-size charge corrections, 14 runs: 2 to 3 s each on 4 vCPUs, summing to 31 s.", "Its runs, timed or not, include those on the perfect crystal, and any on an element, but not those behind its hull of competing phases."]}}